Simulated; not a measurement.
{"formula": "C14H10CdN6Zn", "space_group": "Cccm", "property": "Bader charges", "method": {"name": "r²SCAN+rVV10, with Bader's analysis of the density", "program": "our DFT code", "known_error": "In our tests on over 100 crystals, our DFT code's and VASP's mean charges of an element differed by 0.01 e in the median, and by about 0.3 e at most, in perchlorates, where our DFT code's match a calculation with all the electrons."}, "notes": ["Sites are numbered by element in the order of the structure's list, and are given only where an element's atoms differ by 0.05 e or more.", "A Bader charge is not an oxidation state: in a salt it's usually smaller, and in an alloy it also counts how the atoms share the space.", "Our own script averages the atoms' charges, and gives any maximum of the density on a bond between two like atoms of a non-metal or metalloid to those atoms.", "The remaining notes are on the crystal's structure and ground state.", "The gap in r²SCAN+rVV10 is typically 20 to 30% too narrow, by our tests."], "caution": "The crystal's structure or ground state is in some doubt; see the notes after the results.", "values": {"mean_charges_e": {"Cd": 1.37, "Zn": 1.09, "C": 0.37, "N": -1.41, "H": 0.08}, "charges_of_unlike_sites_e": {"C1": -0.02, "C2": 0.54, "C3": 0.78, "C4": -0.01, "N1": -1.33, "N2": -1.44}, "mean_basin_volumes_Å3": {"Cd": 14.7, "Zn": 12.2, "C": 12.2, "N": 19.6, "H": 7.1}}, "structure": {"cell": {"a": 9.053, "b": 13.621, "c": 14.221}, "sites": [["Cd", "4e", 0.25, 0.25, 0], ["Zn", "4a", 0, 0, 0.25], ["C", "8l", 0.2698, 0.6051, 0], ["C", "16m", 0.056, 0.3365, 0.4191], ["C", "16m", 0.1195, 0.0871, 0.1678], ["C", "16m", 0.1975, 0.3752, 0.416], ["N", "8l", 0.0135, 0.3173, 0], ["N", "16m", 0.1805, 0.1405, 0.1178], ["H", "8l", 0.1192, 0.9248, 0], ["H", "16m", 0.0049, 0.3195, 0.1446], ["H", "16m", 0.2494, 0.3889, 0.3487]], "relaxed_in": "r²SCAN+rVV10", "starting_structure": "a measured one from the Crystallography Open Database"}, "ground_state": {"method": "r²SCAN+rVV10", "program": "our DFT code", "energy_above_hull_meV_per_atom": 254, "magnetic_order": "none"}, "notes_on_the_results": {"notes": ["The basins leave out 12% of the cell, where the density is under 0.001 electrons per bohr³.", "The remaining notes are on the crystal's structure and ground state.", "Its volume ends 5% smaller than in the measured structure from which it began."]}, "run_times": {"this_property": ["Our DFT code, r²SCAN+rVV10 single point with Bader charges (64 atoms, 48 k-points): 39 s on 16 vCPUs (AMD EPYC)."]}}